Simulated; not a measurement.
{"formula": "ZnAlPSe", "space_group": "R3m", "property": "large polarons", "method": {"name": "r²SCAN, by Fröhlich's model and Feynman's solution of it, from the band masses, the Born charges and the vibrations at Γ", "program": "dft", "known_error": "In our tests on six simple semiconductors and halides, the electrons' coupling lay within 20% of the value that follows from measurements in five (listed by Devreese, arXiv:cond-mat/0004497) and was half of it in CuCl (whose measured phonon we took from memory), and holes, edges of d or f bands and compounds of Pb, Bi or Po weren't tested."}, "notes": ["Spin–orbit coupling is left out. Where the edge is made of the p, d or f levels of Se, it can change a mass severalfold, and the other values change with the mass.", "Masses are in electron masses, at the polar phonons' energy from each band edge, and α is the Fröhlich coupling. The model leaves out short-range forces, which can trap a carrier whatever its α.", "Here k is in the reciprocal vectors of the cell that is given.", "The remaining notes are on the crystal's structure and ground state.", "The gap in r²SCAN is typically 20 to 30% too narrow, by our tests."], "structure": {"cell": {"a": 3.924, "c": 19.337}, "sites": [["Zn", "3a", 0, 0, 0], ["Al", "3a", 0, 0, 0.4908], ["P", "3a", 0, 0, 0.1207], ["Se", "3a", 0, 0, 0.617]], "relaxed_in": "r²SCAN", "starting_structure": "a calculated one, made by putting other elements into a structure from the Materials Project or the Crystallography Open Database and relaxing it with the learned potential PET-OMat"}, "values": {"electron_frohlich_coupling": 0.461, "electron_polaron_binding_meV": 19, "electron_polaron_mass_m_e": 0.4, "hole_frohlich_coupling": 0.589, "hole_polaron_binding_meV": 25, "hole_polaron_mass_m_e": 0.68, "mean_longitudinal_polar_phonon_meV": 42}, "ground_state": {"method": "r²SCAN", "program": "dft", "energy_above_hull_meV_per_atom": 9, "magnetic_order": "none"}, "notes_on_the_results": {"notes": ["ε∞ is 6.84 and ε₀ is 9.46, and 1/ε∞ − 1/ε₀, as a mean over directions, is 0.0404. The longitudinal polar modes that screen most lie between 27 and 59 meV.", "Electrons, at the zone-boundary point k = (0, 0.5, 1): the conductivity mass is 0.36, and α uses ⟨√m⟩² = 0.39. Summed over the polar modes, α is 0.46, and with a mean phonon of 42 meV the length √(ħ/2mω) is 15.4 Å. The polaron is bound by 19.4 meV, and its mass is 0.40.", "Holes, at Γ: the conductivity mass is 0.61, and α uses ⟨√m⟩² = 0.63, over 2 bands. Summed over the polar modes, α is 0.59, and with a mean phonon of 42 meV the length √(ħ/2mω) is 12.0 Å. The polaron is bound by 24.9 meV, and its mass is 0.68. With the band's anisotropy, the coupling is taken to add to the polaron's mass as α = 0.66 would in a round band. By direction and band, the masses run from about 0.17 to 2.8 or more, so one mass stands for them only roughly."]}, "run_times": {"this_property": ["r²SCAN DFPT Γ-point phonons, permittivity and Born charges with their ground state (4 atoms, 196 k-points, 196-point k-mesh for the density and further k-points of its own for the field's response): 34 s on 4 vCPUs (AMD EPYC).", "r²SCAN single point with band energies, 2 runs (4 atoms, 108 k-points): 6 s (bands at 56 k-points) and 21 s (bands at 98 k-points) on 4 vCPUs.", "Together these used 4.1 vCPU-minutes."]}}